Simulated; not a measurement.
{"formula": "AgS2O6F2", "space_group": "P2_1/c", "property": "vacancy", "of": {"defect": "Ag vacancy", "charge": 0}, "method": {"name": "r²SCAN supercell, relaxed in a fixed cell", "program": "dft", "known_error": "In 25 pure metals the vacancy's energy was 0.3 eV from the measured one on average and up to 1.1 eV off, and five vacancies other than O's in compounds with a gap were 0.2 to 1.1 eV too low; no alloy or metallic compound was checked, and of magnetic compounds only two oxides, whose O vacancies were 0.3 and 0.9 eV too high."}, "notes": ["Only the neutral defect was calculated, though in a crystal with a gap a charged one may cost less.", "An element's sites are numbered in the order in which the structure lists them.", "The remaining notes are on the crystal's structure and ground state.", "r²SCAN can choose the wrong magnetic order, or give one to a crystal that really has none."], "caution": "The crystal's structure or ground state is in some doubt; see the notes after the results.", "values": {"formation_energy_with_its_atom_put_in_its_element_eV": null, "element_as": null, "change_of_net_moment_muB": null}, "structure": {"cell": {"a": 10.24, "b": 7.819, "c": 8.965, "beta": 113.46}, "sites": [["Ag", "2a", 0, 0, 0], ["Ag", "2d", 0.5, 0, 0.5], ["S", "4e", 0.1467, 0.2193, 0.3306], ["S", "4e", 0.344, 0.7344, 0.2034], ["O", "4e", 0.0255, 0.2045, 0.174], ["O", "4e", 0.1465, 0.1186, 0.9108], ["O", "4e", 0.2101, 0.6906, 0.6798], ["O", "4e", 0.282, 0.1744, 0.3311], ["O", "4e", 0.3515, 0.6641, 0.0567], ["O", "4e", 0.4709, 0.6641, 0.7957], ["F", "4e", 0.114, 0.0833, 0.4392], ["F", "4e", 0.3585, 0.5747, 0.3134]], "relaxed_in": "r²SCAN", "starting_structure": "a calculated one from the Materials Project"}, "ground_state": {"method": "r²SCAN", "program": "dft", "energy_above_hull_meV_per_atom": 0, "magnetic_order": "ferromagnetic", "kind_of_order_is_decided_in_this_method": false}, "notes_on_the_results": {"notes": ["Its energy isn't settled. It changes the moments of atoms over 5.0 Å away by up to 0.5 μB, so the supercell has left the crystal's magnetic state. In a supercell of 88 atoms that repeats every 10.6 Å, the calculation gave 2.87 eV for the vacancy on Ag1, against fcc Ag (space group Fm-3m). The cell's net moment changed by −3.00 μB. A lone vacancy's energy in this crystal may be very different, so nothing here counts as a value. A learned potential (PET-OMat) gave DFT its first guess.", "The remaining notes are on the crystal's structure and ground state.", "The magnetic order is undecided, since the lowest states are too close to rank with confidence.", "Without a U, the gap in r²SCAN of a compound with moments on an open d shell can be several times too narrow."]}, "run_times": {"this_property": ["The learned potential PET-OMat, relaxations of a supercell with a vacancy (87 atoms, 2 defect positions): 4.8 min on 16 vCPUs (AMD EPYC).", "r²SCAN relaxation in a fixed cell, 5 runs (12 k-points, spin-polarised): from 80 s (87 atoms, 9 steps) to 2.9 min (87 atoms, 12 steps) on 16 vCPUs, summing to 11 min.", "r²SCAN single point, 12 runs (spin-polarised): from 15 s (44 atoms, 24 k-points) to 1.9 min (87 atoms, 36 k-points) on 16 vCPUs, summing to 10 min.", "Together these used 6.9 vCPU-hours.", "Its runs, timed or not, include those on the perfect crystal, but not any shared ones behind its element's energy."]}}